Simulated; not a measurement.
{"series": "Exchange of Me in ZrMe4 with a co-reactant, in the gas", "what_changes": "the co-reactant", "about": "These values are gathered from the members' own records, and the series may have further members that aren't given here. A pair of members is compared in the methods that have both. The methods disagree on it if two put it in opposite orders, each by more than any stated margin, and it's otherwise too close to tell if one is within that margin. Signs are counted likewise. A percentage is null where the mean size is within the margin. Agreement between methods doesn't show that they're right.", "quantities": [{"quantity": "the reaction's enthalpy at 298 K, in kJ/mol", "methods_and_checks": ["Single points, in Gaussian bases, on PBE0-D3(BJ) structures, with shared vibrational and spin–orbit terms. CCSD(T) is in a triple-zeta basis, with MP2's correction to quadruple zeta. A member may never have been made. The check that follows covers only the members that are marked as within it. On 30 measured exchange enthalpies (nearly all the mean, per ligand, of replacing all of a centre's halides, methyls or hydrides with HF or water), ωB97M-V is off by a mean of 5 kJ/mol (11%), and passes the marks that were set beforehand."], "members": [{"member": "HF, which leaves F on the centre and gives H–Me", "ωB97M-V": -238.8, "PBE0-D3(BJ)": -230.9, "r²SCAN-D4": -241.6, "ωB97M(2)": -241.7, "CCSD(T)": -233.5}, {"member": "NH3, which leaves NH2 on the centre and gives H–Me", "ωB97M-V": -114.6, "PBE0-D3(BJ)": -110.3, "r²SCAN-D4": -113.7, "ωB97M(2)": -118.1, "CCSD(T)": -116.8}, {"member": "H2O, which leaves OH on the centre and gives H–Me", "ωB97M-V": -189.0, "PBE0-D3(BJ)": -179.6, "r²SCAN-D4": -186.0, "ωB97M(2)": -192.9, "CCSD(T)": -188.6}, {"member": "H2S, which leaves SH on the centre and gives H–Me", "ωB97M-V": -140.8, "PBE0-D3(BJ)": -144.0, "r²SCAN-D4": -147.1, "ωB97M(2)": -146.5, "CCSD(T)": -144.8}], "agreement": {"margin": 4.0, "all methods": {"on_each_member's_sign": {"agree": 4, "disagree": 0}, "on_each_pair's_order": {"agree": 6, "disagree": 0}}, "PBE0-D3(BJ) against ωB97M-V": {"on_each_member's_sign": {"agree": 4, "disagree": 0}, "on_each_pair's_order": {"agree": 6, "disagree": 0}, "mean_difference": 4.6, "mean_absolute_difference_as_percent_of_the_mean_size": 3.6, "mean_absolute_difference_in_changes_between_members_as_percent_of_their_mean_size": 9.8}, "r²SCAN-D4 against ωB97M-V": {"on_each_member's_sign": {"agree": 4, "disagree": 0}, "on_each_pair's_order": {"agree": 6, "disagree": 0}, "mean_difference": -1.3, "mean_absolute_difference_as_percent_of_the_mean_size": 1.9, "mean_absolute_difference_in_changes_between_members_as_percent_of_their_mean_size": 7.5}, "ωB97M(2) against ωB97M-V": {"on_each_member's_sign": {"agree": 4, "disagree": 0}, "on_each_pair's_order": {"agree": 6, "disagree": 0}, "mean_difference": -4.0, "mean_absolute_difference_as_percent_of_the_mean_size": 2.3, "mean_absolute_difference_in_changes_between_members_as_percent_of_their_mean_size": 2.1}, "CCSD(T) against ωB97M-V": {"on_each_member's_sign": {"agree": 4, "disagree": 0}, "on_each_pair's_order": {"agree": 6, "disagree": 0}, "mean_difference": -0.125, "mean_absolute_difference_as_percent_of_the_mean_size": 1.7, "mean_absolute_difference_in_changes_between_members_as_percent_of_their_mean_size": 7.2}}}, {"quantity": "the saddle point's enthalpy over the separate reactants at 298 K, in kJ/mol", "methods_and_checks": ["Single points, in Gaussian bases, on PBE0-D3(BJ) structures, with shared vibrational and spin–orbit terms. CCSD(T) is in a triple-zeta basis, with MP2's correction to quadruple zeta. A member may never have been made. The check that follows covers only the members that are marked as within it. A check on 9 measured activation energies (of β-hydride elimination from alkyls of B, Al and Ga, and of the decay of SiH4, Si2H6 and GeH4) missed its marks, as only 5 gave a saddle in PBE0. With ωB97M-V added for such saddles, 9 of the same cases give one, and ωB97M-V is off by a mean of 10 kJ/mol (6.3%), and most on Si2H6, whose saddle lies under its products. Its changes between like molecules are 83% off, and too few are clear for a verdict. Any complex of the two reactants isn't calculated here. Where a Lewis acid meets a base such as NH3 or H2O, the barrier from their complex can be higher by 100 kJ/mol or more."], "members": [{"member": "NH3, which leaves NH2 on the centre and gives H–Me", "ωB97M-V": 31.3, "PBE0-D3(BJ)": 23.2, "r²SCAN-D4": 19.6, "ωB97M(2)": 30.9, "CCSD(T)": 29.7}, {"member": "H2O, which leaves OH on the centre and gives H–Me", "note": "The saddle lies below the separate reactants, which first bind to each other.", "ωB97M-V": -13.8, "PBE0-D3(BJ)": -16.6, "r²SCAN-D4": -24.5, "ωB97M(2)": -13.6, "CCSD(T)": -12.6}, {"member": "H2S, which leaves SH on the centre and gives H–Me", "ωB97M-V": 24.4, "PBE0-D3(BJ)": 9.7, "r²SCAN-D4": 6.4, "ωB97M(2)": 22.4, "CCSD(T)": 20.8}], "agreement": {"margin": 4.0, "all methods": {"on_each_member's_sign": {"agree": 3, "disagree": 0}, "on_each_pair's_order": {"agree": 3, "disagree": 0}}, "PBE0-D3(BJ) against ωB97M-V": {"on_each_member's_sign": {"agree": 3, "disagree": 0}, "on_each_pair's_order": {"agree": 3, "disagree": 0}, "mean_difference": -8.53, "mean_absolute_difference_as_percent_of_the_mean_size": 36.8, "mean_absolute_difference_in_changes_between_members_as_percent_of_their_mean_size": 26.4}, "r²SCAN-D4 against ωB97M-V": {"on_each_member's_sign": {"agree": 3, "disagree": 0}, "on_each_pair's_order": {"agree": 3, "disagree": 0}, "mean_difference": -13.5, "mean_absolute_difference_as_percent_of_the_mean_size": 58.1, "mean_absolute_difference_in_changes_between_members_as_percent_of_their_mean_size": 16.2}, "ωB97M(2) against ωB97M-V": {"on_each_member's_sign": {"agree": 3, "disagree": 0}, "on_each_pair's_order": {"agree": 3, "disagree": 0}, "mean_difference": -0.733, "mean_absolute_difference_as_percent_of_the_mean_size": 3.7, "mean_absolute_difference_in_changes_between_members_as_percent_of_their_mean_size": 4.9}, "CCSD(T) against ωB97M-V": {"on_each_member's_sign": {"agree": 3, "disagree": 0}, "on_each_pair's_order": {"agree": 3, "disagree": 0}, "mean_difference": -1.33, "mean_absolute_difference_as_percent_of_the_mean_size": 9.2, "mean_absolute_difference_in_changes_between_members_as_percent_of_their_mean_size": 10.6}}}]}